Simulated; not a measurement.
{"material": "amorphous SiO₂/largely crystalline HfO₂ with an oxide layer of 50% B and 50% Pa, at 3.6×10¹⁴ cations/cm²", "family": "thinner and thicker dipole layers between amorphous silica and largely crystalline hafnia", "design": {"dopant": "Pa", "codopant": "B", "share": 50, "cations": 4}, "added_cations_1e14_per_cm2": {"B": 1.81, "Pa": 1.81}, "method": "Learned potentials made this structure. NEP89 quenched the two films, and PET-MAD relaxed them, and then, with every mass set to 25 u, melted the middle of the stack at 5000 K, held it at 3200 K for 4.5 ps, cooled it to 1400 K in 9 ps and then to 100 K, and relaxed it. r²SCAN at 500 eV (PAW, Γ point, dipole correction) then relaxed it for up to 12 steps, towards 0.12 eV/Å. Atoms tagged 0 stayed where the potentials put them, and those tagged 2 moved as one body. The undoped stacks' and crystalline oxides' values were calculated beforehand in the DFT code, with the same PAW files. A threshold shift is the vacuum step of a blank, which is the same stack with a layer of HfO₂, less this stack's. The blank's layer has as many cations as this one. What HSE06 adds to the blank is taken from a blank with eight. No cell was tested for whether bonds still join the silica to the hafnia.", "check_against_measurements": "At this dose the method failed its check. With La, Al and Y, mean shifts from the blank were 0.165 V off, where predicting no shift gives 0.166, though the three came out in the measured order. From the stack with no layer, which wasn't the check's zero, they were 0.05 V off. The measured values were interpolated or scaled from other doses, and the other elements and quantities are unchecked at this one. No measured shift was compared for B. No measured shift was compared for Pa.", "limits": "There is no silicon channel, gate metal or fixed charge, and the layer was put at the interface by hand. The potentials have no explicit long-range electrostatics. PET-MAD's energies favour large dipoles more than r²SCAN's do, so it probably exaggerates differences between layers. The slab's free faces can set its gap. The melt's height is fixed by an assumed volume for each oxide, which the added thickness mostly repeats.", "note": "This is one small glass. Its step scatters from glass to glass by 0.6 to 1.2 V, depending on the layer, so only the mean of many is a prediction. A state's shares are as the DFT code divides it among the atoms, and another division would give other shares.", "zero_of_the_shifts": "The blank only adds HfO₂ to HfO₂, which should shift nothing, yet its vacuum step lies 0.21 ± 0.05 V from that of the stack with no layer, for an unknown cause. So the zero of these shifts is unsure by about that much, and those from the blank were mostly more negative than the measured ones.", "threshold_shift_of_all_cells_V": {"mean": -0.231, "standard_error": 0.065, "cells": 126, "mean_from_the_stack_with_no_layer": -0.014}, "r2SCAN": {"vacuum_step_hafnia_less_silica_eV": -0.741, "slab_gap_eV": 3.03, "highest_filled_state_shares": {"O": 0.94, "Si": 0.0, "Hf": 0.05, "Pa": 0.0, "B": 0.0}, "lowest_empty_state_shares": {"O": 0.11, "Si": 0.0, "Hf": 0.01, "Pa": 0.88, "B": 0.0}, "threshold_shift_V": -0.182, "largest_force_left_eV_per_angstrom": 0.063, "dopants": {"B": {"effective_coordination_number": 2.98, "oxygen_bond_angstrom": 1.372, "share_of_its_oxygens_on_Si": 0.5, "share_of_its_oxygens_on_Hf": 0.67}, "Pa": {"effective_coordination_number": 5.83, "oxygen_bond_angstrom": 2.181, "share_of_its_oxygens_on_Si": 0.17, "share_of_its_oxygens_on_Hf": 0.75}}, "Si_O_Si_bridges": 43, "oxygens_on_one_Si": 10, "O_O_bonds": 0}, "structure_from_the_learned_potentials": {"cell_angstrom": [10.5, 10.5, 28.0], "elements": "O O Si Si Si O O O Si O O Si O O Si O Si O Si Si O O O O O Si O Si O O O O Si O Si Si O O Si O O O O Si O O O O O O Si O O Si O O O O O O Si O Si O Si Si O O O Si Si O O O O O O O Hf O O Hf O Hf O Hf Hf O Hf O Hf Hf O O Hf O O O Hf O O O O O O Hf O O Hf O O Hf O O Hf O Hf O Hf O Hf Hf Hf O Hf O Hf O O O Hf O O O O O O O O O Hf O O Hf O O O Pa O Pa O O O B B O", "tags": "111000111001100110111010000111100000001000100111101011110011111010111000221111211121221112211211222122211221112111112111122122111212121122111112111111111111", "positions_angstrom": [[3.098, 7.924, 11.084], [9.516, 0.758, 10.585], [0.613, 5.963, 10.917], [5.177, 0.056, 6.887], [10.236, 8.836, 7.273], [8.065, 0.122, 8.586], [2.077, 3.804, 12.703], [1.756, 10.14, 10.523], [6.292, 2.574, 11.368], [1.141, 4.42, 7.666], [4.697, 5.555, 5.706], [1.071, 3.168, 11.561], [2.11, 5.588, 14.441], [2.021, 5.082, 5.302], [1.091, 3.98, 6.1], [1.483, 6.092, 12.319], [3.37, 9.998, 14.36], [6.965, 6.523, 6.85], [9.05, 10.004, 9.695], [4.844, 4.857, 9.528], [1.271, 6.404, 9.509], [5.476, 10.496, 8.45], [8.064, 6.778, 9.246], [4.266, 1.364, 6.488], [8.49, 2.088, 6.857], [3.159, 6.142, 5.832], [2.283, 10.496, 5.516], [5.265, 0.051, 10.027], [0.324, 4.387, 10.789], [1.741, 2.263, 10.415], [5.024, 6.373, 10.112], [9.384, 10.019, 6.477], [2.674, 8.983, 6.03], [4.204, 9.258, 6.608], [2.622, 1.268, 6.5], [8.585, 3.684, 6.514], [8.774, 4.814, 7.694], [2.877, 6.382, 7.419], [2.344, 0.937, 9.717], [6.706, 0.15, 6.281], [2.934, 7.616, 5.148], [1.292, 8.655, 6.862], [7.92, 2.823, 11.448], [8.154, 0.487, 7.008], [1.854, 2.555, 5.922], [8.318, 8.954, 10.675], [3.228, 4.64, 9.329], [7.603, 3.686, 16.388], [5.522, 3.721, 10.49], [9.471, 7.399, 7.08], [6.588, 6.611, 13.183], [7.084, 4.106, 5.923], [7.437, 6.699, 11.8], [9.046, 1.698, 11.804], [5.36, 9.034, 10.616], [7.407, 9.117, 19.267], [10.009, 3.853, 5.667], [5.543, 4.683, 8.07], [3.449, 9.851, 12.75], [9.884, 6.922, 11.149], [8.397, 7.34, 10.719], [4.674, 9.71, 15.287], [2.304, 9.191, 11.738], [2.164, 1.002, 8.06], [4.695, 7.617, 11.117], [2.068, 5.464, 8.483], [10.41, 2.375, 12.346], [3.882, 0.874, 10.161], [6.596, 5.042, 13.653], [8.352, 6.4, 7.712], [6.032, 5.204, 6.596], [10.206, 9.215, 8.853], [9.282, 3.388, 21.207], [1.777, 10.249, 20.588], [7.489, 1.333, 15.152], [4.711, 3.737, 18.065], [5.13, 7.174, 12.629], [7.845, 9.399, 16.187], [3.219, 8.649, 21.037], [4.698, 6.995, 17.282], [7.566, 4.49, 19.22], [6.232, 7.586, 18.729], [9.861, 8.733, 22.852], [5.749, 3.802, 19.877], [1.807, 1.654, 22.513], [2.988, 1.613, 20.85], [3.506, 1.79, 17.444], [4.906, 5.752, 19.962], [8.656, 7.639, 15.71], [4.036, 3.431, 21.003], [8.594, 1.47, 21.003], [0.452, 0.092, 19.022], [2.381, 10.48, 17.211], [6.718, 4.805, 21.748], [5.922, 0.041, 19.882], [1.867, 1.763, 19.065], [9.673, 7.083, 20.966], [7.12, 7.796, 22.778], [5.844, 6.669, 21.827], [0.135, 8.729, 18.589], [9.788, 10.224, 20.712], [1.412, 3.605, 20.714], [1.888, 8.701, 22.667], [6.699, 2.052, 20.407], [5.66, 2.524, 12.865], [0.534, 6.975, 22.427], [1.631, 6.865, 20.728], [7.133, 1.065, 17.88], [8.613, 5.06, 17.616], [2.222, 5.16, 18.902], [1.8, 5.08, 22.736], [0.859, 0.002, 15.587], [10.342, 0.592, 17.18], [6.294, 1.06, 10.75], [6.272, 10.45, 16.406], [10.38, 8.826, 15.3], [8.627, 5.293, 20.968], [9.741, 6.592, 14.323], [0.856, 3.524, 18.695], [2.416, 8.814, 15.094], [0.806, 6.927, 18.625], [2.931, 5.226, 21.028], [0.419, 3.437, 22.408], [2.066, 6.988, 16.951], [8.29, 8.592, 21.373], [9.803, 1.472, 22.695], [3.394, 8.61, 17.142], [10.077, 5.183, 19.242], [5.007, 1.763, 16.087], [7.287, 10.386, 21.371], [0.971, 7.378, 14.171], [9.824, 5.263, 22.748], [5.233, 9.458, 17.949], [5.304, 8.441, 20.59], [7.346, 6.885, 20.347], [2.874, 8.32, 19.052], [3.849, 6.816, 22.088], [4.215, 0.073, 21.275], [9.779, 1.299, 14.978], [8.445, 0.806, 13.031], [8.745, 1.859, 17.002], [4.414, 1.352, 19.129], [2.482, 0.823, 14.68], [0.595, 10.322, 22.301], [9.936, 6.515, 17.085], [9.956, 3.486, 17.244], [7.414, 6.706, 17.294], [6.06, 3.348, 14.793], [1.088, 8.728, 12.672], [3.489, 5.197, 17.012], [9.607, 1.758, 19.199], [4.479, 4.584, 15.313], [2.212, 3.321, 17.048], [8.6, 1.091, 14.338], [1.957, 5.075, 13.206], [7.142, 7.481, 14.394]]}, "structure_after_r2SCAN": {"cell_angstrom": [10.5, 10.5, 28.0], "elements": "O O Si Si Si O O O Si O O Si O O Si O Si O Si Si O O O O O Si O Si O O O O Si O Si Si O O Si O O O O Si O O O O O O Si O O Si O O O O O O Si O Si O Si Si O O O Si Si O O O O O O O Hf O O Hf O Hf O Hf Hf O Hf O Hf Hf O O Hf O O O Hf O O O O O O Hf O O Hf O O Hf O O Hf O Hf O Hf O Hf Hf Hf O Hf O Hf O O O Hf O O O O O O O O O Hf O O Hf O O O Pa O Pa O O O B B O", "tags": "111000111001100110111010000111100000001000100111101011110011111010111000221111211121221112211211222122211221112111112111122122111212121122111112111111111111", "positions_angstrom": [[2.982, 7.965, 10.913], [9.515, 0.793, 10.545], [0.534, 5.96, 10.892], [5.177, 0.056, 6.887], [10.236, 8.836, 7.273], [8.065, 0.122, 8.586], [1.918, 3.876, 12.794], [1.654, 10.184, 10.401], [6.271, 2.623, 11.299], [1.141, 4.42, 7.666], [4.697, 5.555, 5.706], [1.012, 3.182, 11.596], [1.808, 5.702, 14.492], [2.021, 5.082, 5.302], [1.091, 3.98, 6.1], [1.369, 6.148, 12.313], [3.12, 10.206, 14.136], [6.965, 6.523, 6.85], [9.059, 10.015, 9.684], [4.817, 4.893, 9.498], [1.218, 6.383, 9.492], [5.476, 10.496, 8.45], [8.002, 6.813, 9.219], [4.266, 1.364, 6.488], [8.49, 2.088, 6.857], [3.159, 6.142, 5.832], [2.283, 10.496, 5.516], [5.229, 0.078, 10.017], [0.274, 4.379, 10.79], [1.75, 2.3, 10.475], [4.963, 6.426, 10.027], [9.384, 10.019, 6.477], [2.674, 8.983, 6.03], [4.204, 9.258, 6.608], [2.622, 1.268, 6.5], [8.585, 3.684, 6.514], [8.774, 4.814, 7.694], [2.877, 6.382, 7.419], [2.317, 0.989, 9.707], [6.706, 0.15, 6.281], [2.934, 7.616, 5.148], [1.292, 8.655, 6.862], [7.897, 2.89, 11.335], [8.154, 0.487, 7.008], [1.854, 2.555, 5.922], [8.318, 8.991, 10.674], [3.207, 4.639, 9.332], [7.268, 3.948, 16.228], [5.493, 3.774, 10.459], [9.471, 7.399, 7.08], [6.392, 6.745, 13.1], [7.084, 4.106, 5.923], [7.271, 6.842, 11.746], [8.978, 1.734, 11.728], [5.304, 9.065, 10.606], [7.019, 9.42, 19.076], [10.009, 3.853, 5.667], [5.543, 4.683, 8.07], [3.298, 9.905, 12.566], [9.766, 6.859, 11.12], [8.316, 7.377, 10.692], [4.425, 9.997, 15.065], [2.168, 9.205, 11.587], [2.164, 1.002, 8.06], [4.573, 7.66, 11.019], [2.068, 5.464, 8.483], [10.332, 2.375, 12.34], [3.849, 0.896, 10.15], [6.445, 5.181, 13.56], [8.352, 6.4, 7.712], [6.032, 5.204, 6.596], [10.206, 9.215, 8.853], [8.88, 3.707, 21.006], [1.374, 10.568, 20.387], [7.16, 1.611, 14.939], [4.284, 4.06, 17.852], [4.908, 7.194, 12.544], [7.596, 9.758, 15.953], [2.817, 8.968, 20.835], [4.308, 7.279, 17.086], [7.15, 4.82, 19.011], [5.85, 7.876, 18.537], [9.458, 9.051, 22.65], [5.344, 4.107, 19.68], [1.405, 1.973, 22.312], [2.586, 1.931, 20.649], [3.181, 2.15, 17.283], [4.509, 6.068, 19.77], [8.379, 7.97, 15.558], [3.634, 3.75, 20.802], [8.191, 1.788, 20.801], [0.059, 0.402, 18.84], [2.141, 10.833, 16.931], [6.315, 5.124, 21.546], [5.524, 0.339, 19.705], [1.503, 2.079, 18.858], [9.271, 7.401, 20.764], [6.717, 8.114, 22.577], [5.442, 6.988, 21.625], [-0.245, 9.05, 18.36], [9.385, 10.543, 20.51], [1.009, 3.923, 20.512], [1.486, 9.019, 22.466], [6.307, 2.377, 20.212], [5.627, 2.615, 12.786], [0.131, 7.294, 22.225], [1.228, 7.183, 20.527], [6.805, 1.364, 17.675], [8.234, 5.358, 17.434], [1.824, 5.488, 18.653], [1.397, 5.398, 22.535], [0.593, 0.318, 15.368], [10.147, 0.984, 16.985], [6.262, 1.1, 10.713], [5.965, 10.735, 16.226], [10.154, 9.113, 15.151], [8.224, 5.611, 20.766], [9.463, 6.898, 14.17], [0.494, 3.845, 18.483], [2.182, 9.06, 14.919], [0.431, 7.245, 18.419], [2.528, 5.544, 20.826], [0.017, 3.756, 22.206], [1.689, 7.324, 16.72], [7.887, 8.911, 21.172], [9.4, 1.791, 22.494], [3.061, 8.937, 16.953], [9.678, 5.5, 19.05], [4.668, 2.013, 15.926], [6.884, 10.704, 21.17], [0.73, 7.569, 14.124], [9.421, 5.582, 22.547], [4.889, 9.748, 17.747], [4.901, 8.759, 20.388], [6.942, 7.201, 20.157], [2.475, 8.661, 18.847], [3.446, 7.134, 21.887], [3.812, 0.392, 21.073], [9.445, 1.58, 14.845], [8.259, 0.861, 12.912], [8.451, 2.141, 16.827], [4.059, 1.688, 18.966], [2.173, 1.016, 14.308], [0.192, 10.641, 22.1], [9.596, 6.798, 16.887], [9.6, 3.809, 17.049], [7.093, 7.052, 17.128], [5.763, 3.56, 14.681], [0.938, 8.76, 12.51], [3.072, 5.52, 16.732], [9.207, 2.06, 18.98], [4.237, 4.881, 15.147], [1.849, 3.636, 16.833], [8.295, 1.285, 14.191], [1.752, 5.16, 13.245], [6.851, 7.677, 14.301]]}, "run_times": ["melt and quench of 2 cells with the learned potential PET-MAD, 64 runs (156 atoms): 2,902 to 4,770 s each on 4 vCPUs (AMD EPYC).", "r²SCAN relaxation, 127 runs (156 atoms): 248 to 3,036 s each on 16 vCPUs (AMD EPYC, Intel Xeon).", "HSE06 single point, 4 runs (156 atoms): 382 to 562 s each on 16 vCPUs (AMD EPYC)."]}